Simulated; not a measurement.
{"formula": "TiVO4", "space_group": "I4_1md", "property": "band gap", "method": {"name": "HSE06, without phonons or spin–orbit coupling", "program": "dft", "known_error": "In our tests on seven magnetic oxides of Ti or V, HSE06's gap was 0.9 to 2.2 eV wider than the measured one."}, "notes": ["HSE06 can hold up moments and open a false gap in a compound that is really a metal, as many with one d electron or a mixed valence are.", "Coordinates of k are in the reciprocal axes of the conventional cell.", "The remaining notes are on the crystal's structure and ground state.", "r²SCAN+U can choose the wrong magnetic order, or give one to a crystal that really has none.", "A U can give moments to a compound with one d electron that really has none, as it does the metal SrVO₃, and VO₂, whose ions really pair."], "caution": "The crystal's structure or ground state is in some doubt; see the notes after the results.", "values": {"band_gap_eV": 2.23, "gap_type": "direct", "valence_top_at": "zone-boundary point k = (0.5, 0, 0.5)", "conduction_bottom_at": "zone-boundary point k = (0.5, 0, 0.5)", "least_direct_gap_eV": 2.23, "sizes_of_the_largest_moments_within_atomic_spheres_μB": {"V": 0.81}}, "structure": {"cell": {"a": 6.401, "c": 5.936}, "sites": [["Ti", "4a", 0, 0, 0], ["V", "4a", 0, 0, 0.4961], ["O", "8b", 0, 0.1953, 0.2466], ["O", "8b", 0, 0.2046, 0.7482]], "relaxed_in": "r²SCAN+U (U = 1.4 eV on Ti and 1 eV on V)", "starting_structure": "a calculated one from the Alexandria database"}, "ground_state": {"method": "r²SCAN+U", "program": "dft", "energy_above_hull_meV_per_atom": 21, "band_gap_eV": 0.76, "magnetic_order": "ferromagnetic", "kind_of_order_is_decided_in_this_method": false}, "notes_on_the_results": {"notes": ["Both edges belong to the majority spin.", "The conduction bands are as low at the zone-boundary point k = (0.5, 0.5, 0), to within 0.01 eV.", "The remaining notes are on the crystal's structure and ground state.", "Another structure of this formula, one from Alexandria in space group C2/m, lies 16 meV per atom below the crystal.", "The magnetic order is undecided, since the lowest states are too close to rank with confidence.", "The gap depends on the order: in r²SCAN+U and on the same k-points, another state, with opposed spins and no net moment, has a gap that is 0.22 eV wider."]}, "run_times": {"this_property": ["HSE06 single point (12 atoms, 4×4×4 k-mesh, spin-polarised): 23 s on 16 vCPUs (AMD EPYC)."]}}